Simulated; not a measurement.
{"material": "amorphous Zn₄₀B₂₄Ge₁₈Si₁₈ oxide", "nominal_atomic_percent": {"B": 9.68, "Ge": 7.26, "O": 59.68, "Si": 7.26, "Zn": 16.13}, "how_its_cells_were_made": "The learned potential PET-MAD-S 1.6 cooled 6 melts of about 99 atoms (starting temperature 3000 to 3800 K) at 82 to 110 K/ps, with its pressure corrected to DFT's, to 45% of their starting temperature, and then to 300 K in a few ps. VASP, in r²SCAN+rVV10 without spin, then relaxed each glass's atoms and volume at 0 K. Springs kept the hot anions from pairing. So fast a quench leaves more disorder than a real glass has, and the composition may really crystallise or unmix.", "cell": "Number 3 of 6. One cell's values scatter about the glass's.", "atoms_in_the_cell": {"B": 10, "Ge": 7, "O": 61, "Si": 8, "Zn": 16}, "structure": {"method": "A learned potential's quench, last relaxed in r²SCAN+rVV10 by our DFT code.", "cubic_cell_side_angstrom": 10.852, "positions_angstrom": {"B": [[2.37, 3.91, 2.57], [1.59, 10.24, 2.92], [0.85, 9.88, 6.58], [7.46, 4.33, 3.18], [3.55, 0.72, 9.73], [7.83, 5.16, 9.71], [8.83, 7.95, 9.12], [6.15, 0.73, 1.12], [9.41, 3.7, 6.56], [3.79, 9.76, 3.63]], "Ge": [[0.56, 7.66, 10.02], [8.57, 1.23, 7.32], [7.92, 9.21, 0.82], [5.98, 6.97, 0.28], [8.73, 1.27, 1.68], [1.21, 1.63, 6.19], [10.07, 3.9, 0.12]], "O": [[8.05, 3.9, 6.69], [8.71, 4.1, 9.86], [0.24, 1.12, 9.75], [9.25, 8.39, 1.77], [10.85, 9.4, 10.0], [1.43, 2.46, 7.76], [6.9, 0.05, 3.53], [7.09, 1.37, 8.22], [1.93, 2.66, 2.29], [1.17, 10.25, 7.9], [6.48, 10.29, 0.72], [0.72, 2.6, 4.84], [0.79, 0.14, 2.13], [3.73, 4.04, 2.32], [2.36, 6.23, 5.64], [4.64, 1.92, 4.11], [9.33, 0.82, 3.31], [7.36, 5.82, 0.01], [1.17, 9.03, 3.36], [9.43, 10.81, 8.13], [7.88, 3.22, 3.79], [0.99, 7.71, 0.85], [8.01, 6.38, 5.99], [9.85, 7.02, 9.57], [0.95, 8.6, 6.21], [9.04, 10.69, 0.71], [5.66, 5.22, 6.59], [6.25, 4.28, 2.47], [3.26, 10.31, 10.21], [4.49, 9.08, 2.7], [1.98, 7.45, 9.05], [8.05, 0.85, 5.71], [4.8, 6.17, 3.66], [5.54, 10.46, 6.88], [2.88, 1.17, 5.94], [7.93, 8.43, 10.11], [4.68, 0.92, 8.99], [3.98, 8.37, 7.27], [2.87, 10.71, 3.16], [4.78, 5.94, 0.99], [7.35, 5.6, 8.53], [5.16, 2.21, 6.66], [8.16, 5.51, 3.2], [5.03, 8.17, 10.34], [3.26, 3.75, 5.46], [7.08, 1.73, 1.36], [9.8, 2.46, 7.07], [3.81, 9.53, 4.96], [6.07, 8.38, 5.42], [4.83, 0.93, 1.2], [6.8, 7.83, 1.64], [8.79, 9.37, 4.75], [8.75, 8.3, 7.87], [0.71, 3.62, 10.09], [1.62, 4.9, 3.11], [10.68, 6.79, 3.83], [2.73, 1.81, 9.97], [9.86, 2.56, 1.31], [0.42, 0.08, 5.79], [10.2, 5.34, 1.05], [10.29, 4.58, 6.02]], "Si": [[1.31, 2.28, 9.36], [4.86, 9.17, 6.17], [5.59, 1.03, 7.67], [3.97, 2.31, 5.55], [4.9, 5.15, 2.4], [8.26, 10.85, 4.35], [10.81, 10.62, 8.92], [7.2, 5.3, 6.9]], "Zn": [[10.04, 8.57, 3.62], [0.7, 6.26, 2.12], [2.19, 7.35, 7.16], [5.8, 7.86, 3.54], [9.35, 5.72, 4.76], [4.5, 9.69, 0.82], [1.36, 4.5, 5.17], [4.21, 5.48, 5.47], [0.35, 1.87, 3.09], [8.65, 6.44, 1.59], [10.81, 9.58, 1.12], [3.64, 1.73, 2.42], [1.52, 7.57, 4.59], [3.61, 8.71, 9.13], [6.49, 1.97, 3.87], [7.88, 8.29, 6.23]]}}, "density": {"method": "The volume that VASP's r²SCAN+rVV10 gave after the learned potential's quench.", "known_error": "It was 4% from the measured density (root mean square) in 45 oxide glasses and dense films.", "g_per_cm3": 3.72}, "thermal_conductivity": {"method": "Calculated by the harmonic theory of Allen and Feldman, in r²SCAN+rVV10 without spin, by our plane-wave PAW DFT code. That relaxed the cell's atoms again at its volume, to 0.003 eV/Å, and found its force constants by perturbation theory, at 500 eV and Γ. They were interpolated to 4×4×4 wavevectors, with the long-ranged forces of the Born charges. A mode's diffusivity sums its couplings to the others by the heat flux, and we gave that sum's delta function a Gaussian's standard deviation of 1.3 meV, which is four spacings of the lower half of the modes. The modes have Bose–Einstein statistics, and the structure is frozen at every temperature. Anharmonicity, the long free paths of sound waves, any electrons' heat and a film's interfaces are left out.", "known_error": "It usually reads low, and it failed its check on films. For about 55 bulk oxide glasses at room temperature, it gave a median 0.8 of the measured value, and 0.65 to 1.1 for eight in ten. About a quarter of those were measured as diffusivities, which we multiplied by our own heat capacities. For 19 oxide and nitride films the median was 0.8 too, but that range was 0.5 to 1.6, and it predicted the changes between one laboratory's films no better than assuming none. In–Zn and In–Ga–Zn oxides read 0.45 to 0.75, and no oxide of Hf or Zr could be checked. Other temperatures are nearly unchecked, and the cold values can be much lower still, as Si₃N₄'s was at 100 K.", "at_300_k_w_per_m_k": 0.584, "along_x_y_and_z_at_300_k_w_per_m_k": [0.633, 0.561, 0.558], "by_temperature_w_per_m_k": {"100 K": 0.367, "150 K": 0.462, "200 K": 0.519, "250 K": 0.557, "300 K": 0.584, "400 K": 0.62, "500 K": 0.642, "600 K": 0.656}}, "dielectric_response": {"method": "Perturbation theory in r²SCAN+rVV10 by our DFT code, on a shifted 2×2×2 mesh, with the ions' part from the harmonic modes at Γ. One soft mode can dominate that part in a cell.", "known_error": "These weren't themselves checked against measurements. In 356 oxide cells both constants were a median 2% above those of a method in VASP, whose static constant erred by about 25% against measured oxides. That one was 1.6 to 1.8 times too high for five of nine films with much La or Zr, and only 0.4 to 0.6 of the four highest measured constants, those of Nb₂O₅, SrTa₂O₆, LaLuO₃ and a bismuth borate.", "electronic_dielectric_constant": 2.84, "static_dielectric_constant": 7.0, "mean_born_charges_e": {"B": 2.21, "Ge": 3.34, "O": -1.72, "Si": 3.29, "Zn": 2.09}}, "run_times": ["r²SCAN+rVV10 relaxation, perturbation theory with a field and Allen–Feldman sums in our DFT code (102 atoms): 494 s on 16 vCPUs (AMD EPYC)."]}